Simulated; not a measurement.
{"property": "how strain changes a hop's barrier", "host": "zinc-blende ZnTe", "formula": "ZnTe", "defect": "an interstitial As", "symbol": "As_i", "method": "Plane-wave PAW DFT, in a supercell of 256 sites with one k-point away from Γ, Gaussian smearing of 0.01 eV and no symmetry, at 0 K and without vibrations, dispersion or spin–orbit coupling. The starts are the lowest form and the highest saddle of the lowest path for long-range travel that a search with elastic bands had found in r²SCAN, without strain and with an older build. r²SCAN relaxed the atoms to 0.005 eV/Å without strain, and to 0.01 at each strain of the series. The saddle, to twice those forces, came from a minimum-mode search that tested its curvature and order once but not its ends, and was mostly followed by relaxations across that mode and our own Newton steps along it. HSE06 and PBEsol each moved the atoms again, without strain. Each method has its own lattice and elastic constants, and its cutoff's middle is 450 eV in r²SCAN, 390 eV in HSE06 and 390 eV in PBEsol. Each relaxed cell was searched for lower electronic states. A strained one starts from the unstrained structure and magnetic order, so another form may come lower under strain. Dipoles come from the stress less the perfect supercell's, averaged over the defect's own symmetry. Charged formation energies have Kumagai and Oba's correction, with r²SCAN's static permittivity and its slope in the strain. Their dipoles take the band edge's own slope, in place of the program's estimated offset. A barrier is a plain difference of energies.", "known_error": "This kind missed its check against measurements. The main methods missed five measured migration volumes, all small, by 93% of their mean size on average. Only one was in a host with a gap, germanium, where r²SCAN has the right sign but over twice the size. No saddle's anisotropy was checked. A migration volume can depend on the supercell's size, mostly in oxides and Ge. In r²SCAN a larger supercell changed 13 of 77 migration volumes by over 10% and 0.5 Å³, with a median of 19% among those. Ten of them were among the 32 in oxides, and two among the five in Ge.", "definitions": "Strain and stress are positive in tension. The conventional cell's a lies along x and its b in the plane of x and y, and tensors are listed as xx, yy, zz, yz, xz and xy. The elastic dipole is minus the formation energy's slope in the strain, with the atoms' chemical potentials fixed. The relaxation volume is that energy's slope in the pressure, where 1 Å³ is 6.24 meV/GPa. It's the crystal's change of volume at a fixed number of sites. An atom's listed neighbours are only its nearest, and may leave out bonds that are over about a tenth longer. A charged defect's values depend on where its electrons go, and have the Fermi level tied to the valence band's top unless they name the conduction band. Where a strain splits either edge, dipoles and slopes take its mean. The barrier is the saddle's energy over the lowest form's, which needn't lie beside it, and leaves out the defect's formation. The migration dipole is the saddle's less the mean over the lowest form's orientations, and a positive migration volume means that pressure raises the barrier. Under biaxial strain the crystal is a film on the named plane with a free face, and under uniaxial stress a bar along the named direction with free sides, both by linear elasticity. Slopes are for the printed orientation under each equivalent plane or direction. The series takes at each sign the one that lowers the energy most, as if the defect could turn, and does so for the form and the saddle separately, so it gives the easiest copy of this hop, which needn't be enough for long-range travel. The barrier's slopes hold only while a strain splits the lowest form's orientations by less than kT.", "notes": ["Another saddle on the path lay within 0.15 eV of this one, and could become the highest under strain.", "Another form lay within 0.15 eV of the lowest, and could fall below it under strain.", "This charge needn't be the stable one at a given Fermi level."], "host_crystal": {"space_group": "F-43m", "a_b_c_Å": {"r²SCAN": [6.114, 6.114, 6.114], "HSE06": [6.146, 6.146, 6.146], "PBEsol": [6.066, 6.066, 6.066]}, "volume_per_atom_Å3": {"r²SCAN": 28.57, "HSE06": 29.02, "PBEsol": 27.9}, "bulk_modulus_GPa": {"r²SCAN": 50, "HSE06": 48, "PBEsol": 50}, "elastic_constants_in_r²SCAN_GPa": {"C11": 72, "C12": 39, "C44": 34}, "band_gap_eV": {"r²SCAN": 1.8, "HSE06": 2.16, "PBEsol": 1.24}, "gap_under_pressure_meV_per_GPa": {"r²SCAN": 101.0, "HSE06": 109.3, "PBEsol": 94.1}}, "lowest_form": {"charge": -1, "net_spin_μB": 0, "structure_in_r²SCAN": {"point_group_within_0.04_Å": "m", "in_words": "One As has 3 Zn at 2.37 to 2.45 Å and 1 Te at 2.58 Å, and lies 1.17 Å from a site of Te, which in the perfect crystal has 4 neighbours at a mean 2.65 Å. One Te lies between the sites, with 1 Zn at 2.48 Å and 1 As at 2.58 Å. The host's other largest moves are Zn by 0.68 Å, Te by 0.39 Å and Zn by 0.31 Å.", "nearest_atoms_Å": ["Te 0.91 -0.16 -0.90", "As -0.91 0.16 0.90", "Zn -1.74 -1.90 1.74", "Zn -1.77 1.19 -1.15", "Zn 1.15 1.19 1.77", "Zn 1.71 -2.37 -1.71", "Te 3.16 -0.45 -3.16", "Zn 4.62 -2.00 -4.62"]}, "Bader_charges_and_volumes_in_r²SCAN": "As -0.61 e and 28.2 Å³; Te -0.43 e and 35.9 Å³; the perfect host's Te -0.61 e and 40.1 Å³; the perfect host's Zn +0.61 e and 17.0 Å³", "elastic_dipole_eV": {"r²SCAN": [6.6, 10.1, 6.6, 4.2, -5.3, -4.2], "HSE06": [6.3, 9.5, 6.3, 4.1, -4.9, -4.1], "PBEsol": [5.6, 9.1, 5.6, 3.5, -4.4, -3.5]}, "relaxation_volume_Å3": {"r²SCAN": 25.0, "HSE06": 24.8, "PBEsol": 21.6}, "relaxation_volume_with_the_Fermi_level_at_the_conduction_band_Å3": {"r²SCAN": 8.9, "HSE06": 7.3, "PBEsol": 6.5}}, "saddle": {"charge": -1, "net_spin_μB": 0, "structure_in_r²SCAN": {"point_group_within_0.04_Å": "1", "in_words": "One As lies between the sites, with 1 Zn at 2.32 Å, 1 Zn at 2.47 Å and 1 Te at 2.60 Å. One Te has 3 Zn at 2.60 to 2.70 Å and 1 As at 2.60 Å, and lies 0.97 Å from a site of Te, which in the perfect crystal has 4 neighbours at a mean 2.65 Å. One Zn lies between the sites, with 1 As at 2.47 Å and 3 Te at 2.65 to 2.71 Å. A site of Zn, which in the perfect crystal has 4 neighbours at a mean 2.65 Å, is empty, with 2 Te at 2.47 to 2.52 Å and 2 Te at 2.83 to 2.86 Å from its middle. The host's other largest moves are Zn by 0.55 Å, Te by 0.48 Å, Zn by 0.42 Å and Zn by 0.36 Å.", "nearest_atoms_Å": ["Te 1.51 2.67 0.36", "As -0.51 1.04 0.50", "Zn -0.22 -1.34 -0.11", "Zn -1.12 0.45 2.66", "Te -2.21 -3.77 -2.19", "Te 0.71 -3.73 0.76", "Zn 2.48 3.85 2.46", "Te 0.90 -0.78 -2.44", "Zn 2.58 0.69 -1.04", "Te -2.71 -1.08 0.87", "Zn -0.77 3.59 -0.78", "Zn -4.09 -2.56 2.46"]}, "Bader_charges_and_volumes_in_r²SCAN": "As -0.52 e and 27.1 Å³; Te -0.47 e and 36.7 Å³; Zn +0.60 e and 16.5 Å³", "elastic_dipole_eV": {"r²SCAN": [10.3, 4.0, 11.5, -1.9, -3.4, 5.0], "HSE06": [9.9, 3.5, 11.0, -1.6, -3.1, 4.6], "PBEsol": [8.5, 3.0, 10.2, -1.7, -3.2, 4.1]}, "relaxation_volume_Å3": {"r²SCAN": 27.6, "HSE06": 27.3, "PBEsol": 23.0}, "relaxation_volume_with_the_Fermi_level_at_the_conduction_band_Å3": {"r²SCAN": 11.5, "HSE06": 9.8, "PBEsol": 8.0}}, "hop": {"largest_moves_between_its_ends": "As by (-1.6, -1.6, 0.0) Å, Te by (-1.1, -1.0, -0.2) Å and Te by (-1.1, -1.0, 0.2) Å", "barrier_eV": {"r²SCAN": 0.4, "HSE06": 0.44, "PBEsol": 0.4}, "migration_dipole_eV": {"r²SCAN": [2.5, -3.8, 3.8, -1.9, -3.4, 5.0], "HSE06": [2.5, -3.9, 3.6, -1.6, -3.1, 4.6], "PBEsol": [1.8, -3.8, 3.4, -1.7, -3.2, 4.1]}, "migration_volume_Å3": {"r²SCAN": 2.6, "HSE06": 2.5, "PBEsol": 1.5}, "slopes_of_the_barrier": {"meV_per_%_of_biaxial_strain": {"(0 0 1)": {"r²SCAN": 54, "HSE06": 53, "PBEsol": 58}, "(0 1 0)": {"r²SCAN": -104, "HSE06": -103, "PBEsol": -94}, "(1 0 0)": {"r²SCAN": 28, "HSE06": 29, "PBEsol": 24}}, "meV_per_%_of_strain_under_uniaxial_stress": {"[1 1 0]": {"r²SCAN": -24, "HSE06": -21, "PBEsol": -13}, "[1 -1 0]": {"r²SCAN": 77, "HSE06": 73, "PBEsol": 70}, "[1 0 -1]": {"r²SCAN": -85, "HSE06": -82, "PBEsol": -78}, "[0 1 1]": {"r²SCAN": 32, "HSE06": 31, "PBEsol": 29}, "[0 1 -1]": {"r²SCAN": -5, "HSE06": -2, "PBEsol": -6}, "[1 0 1]": {"r²SCAN": -18, "HSE06": -19, "PBEsol": -14}}}, "classical_rates_with_an_assumed_prefactor_of_1e13_per_s": {"at_400_°C": {"log10_of_hops_per_s": {"r²SCAN": 10.0, "HSE06": 9.7, "PBEsol": 10.0}, "factor_at_1_GPa_of_pressure": {"r²SCAN": 0.76, "HSE06": 0.76, "PBEsol": 0.85}, "range_of_the_methods_in_decades": 0.3}}}, "agreement_of_the_methods": "Each of the defect's volumes and slopes has 3 methods. Of the 13 that aren't close to zero, they agree on every sign, and their range is a median 17% of the largest size.", "series_in_r²SCAN": {"hydrostatic_pressure": {"volume_change_%": [-1.5, 0.0, 1.5], "pressure_GPa": [0.77, 0.0, -0.72], "lowest_form": {"mean_distance_from_As_to_its_3_nearest_Zn_Å": [2.417, 2.424, 2.431]}, "saddle": {"mean_distance_from_As_to_its_2_nearest_Zn_Å": [2.39, 2.393, 2.395]}, "barrier_eV": [0.414, 0.403, 0.39]}, "biaxial_strain_on_(0 0 1)_unless_another_is_named": {"strain_%": [-2.0, -1.0, 0.0, 1.0, 2.0], "stress_GPa": [-1.47, -0.71, 0.0, 0.66, 1.27], "volume_change_per_unit_strain": 0.91, "lowest_form": {"plane": ["(0 1 0)", "(0 1 0)", null, "(0 0 1)", "(0 0 1)"], "mean_distance_from_As_to_its_3_nearest_Zn_Å": [2.416, 2.42, 2.424, 2.43, 2.44]}, "saddle": {"plane": ["(0 0 1)", "(0 0 1)", null, "(0 1 0)", "(0 1 0)"], "mean_distance_from_As_to_its_2_nearest_Zn_Å": [2.378, 2.391, 2.393, 2.375, 2.372]}, "barrier_eV": [0.387, 0.395, 0.403, 0.331, 0.267]}, "uniaxial_stress_along_[1 1 0]_unless_another_is_named": {"strain_%": [-1.0, 0.0, 1.0], "stress_GPa": [-0.69, 0.0, 0.66], "volume_change_per_unit_strain": 0.45, "lowest_form": {"direction": ["[1 0 1]", null, "[1 -1 0]"], "mean_distance_from_As_to_its_3_nearest_Zn_Å": [2.419, 2.424, 2.423]}, "saddle": {"direction": ["[1 -1 0]", null, "[1 0 -1]"], "mean_distance_from_As_to_its_2_nearest_Zn_Å": [2.391, 2.393, 2.392]}, "barrier_eV": [0.402, 0.403, 0.374]}}, "run_times": ["r²SCAN relaxation and search for lower states of the perfect supercell, in the DFT code (256 atoms): 494 s on 32 vCPUs (AMD EPYC).", "r²SCAN relaxation and search for lower states, in the DFT code (257 atoms): 761 s on 32 vCPUs (Intel Xeon 6975P-C).", "r²SCAN relaxations and searches for lower states under strain of the perfect supercell, in the DFT code, 6 runs (256 atoms): 1,006 to 2,135 s each on 32 vCPUs (AMD EPYC 9755, Intel Xeon 6975P-C).", "r²SCAN relaxations and searches for lower states under strain, in the DFT code (257 atoms): 6,319 s on 32 vCPUs (AMD EPYC 9755).", "r²SCAN saddle search and search for lower states, in the DFT code (257 atoms): 3,887 s on 32 vCPUs (AMD EPYC 9755).", "r²SCAN saddle searches and searches for lower states under strain, in the DFT code (257 atoms): 8,343 s on 32 vCPUs (Intel Xeon 6975P-C).", "HSE06 relaxation and search for lower states of the perfect supercell, in the DFT code (256 atoms): 110 s on one H100.", "HSE06 relaxation and search for lower states, in the DFT code (257 atoms): 137 s on one H100.", "HSE06 saddle search and search for lower states, in the DFT code (257 atoms): 154 s on one H100.", "PBEsol relaxation and search for lower states of the perfect supercell, in the DFT code (256 atoms): 418 s on 32 vCPUs (AMD EPYC 9755).", "PBEsol relaxation and search for lower states, in the DFT code (257 atoms): 525 s on 32 vCPUs (Intel Xeon 6975P-C).", "PBEsol saddle search and search for lower states, in the DFT code (257 atoms): 700 s on 32 vCPUs (AMD EPYC 9755)."]}